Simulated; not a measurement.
{"formula": "La2YAl2", "space_group": "P4/mbm", "property": "relaxed structure and formation energy", "method": {"name": "r²SCAN", "program": "dft", "known_error": "On alloys and other crystals with few anions or none in our tests, it missed measured formation enthalpies by 0.05 eV per atom and volumes by 1.5% on average. Its competing phases and elements may have used any of our builds. Put on one zero, their energies agreed within 0.13 meV per atom in nine of ten, but about one magnetic run in fifty ended in another state."}, "notes": ["The hull is built from a list of measured and predicted phases of these elements, in the same method. Most of those were relaxed by a learned potential and then loosely by DFT, which in a few left the potential's cell as it was.", "In our tests the cohesive energies of 22 transition metals missed by 0.4 eV per atom on average, and a compound carries its elements' errors in proportion.", "The states at the Fermi level are averaged over about 0.1 eV.", "The formation energy is relative to double hcp La, hcp Y (ferromagnetic in r²SCAN, unlike the real metal; the moments lower that metal by about 40 meV per Y atom) and fcc Al."], "values": {"formation_energy_eV_per_atom": -0.328, "energy_above_hull_meV_per_atom": 61, "cohesive_energy_eV_per_atom": 4.16, "band_gap_eV": 0.0, "states_at_fermi_level_per_eV_per_atom": 1.05, "unenhanced_sommerfeld_coefficient_mJ_per_K2_per_mol_of_atoms": 2.48, "density_g_per_cm3": 4.59, "volume_Å3_per_atom": 30.41, "magnetic_order": "none", "dimensions_of_bonding": 3, "is_polar": false, "nearest_neighbours_Å": {"Al–Al": 2.67, "Y–Al": 3.21, "La–Al": 3.35}, "neighbours": {"La": "6 Al at 3.35 Å, 4 Y at 3.79 Å and 1 La at 3.93 Å", "Y": "4 Al at 3.21 Å and 8 La at 3.79 Å [cuboctahedron]", "Al": "1 Al at 2.67 Å, 2 Y at 3.21 Å and 6 La at 3.35 Å"}, "lowest_mixture_of_other_formulas": [{"formula": "LaAl", "space_group": "Cmcm", "share_of_atoms": 0.4, "formation_energy_eV_per_atom": -0.466, "structure_is_from": "the Materials Project"}, {"formula": "Y3Al2", "space_group": "I4/mcm", "share_of_atoms": 0.333, "formation_energy_eV_per_atom": -0.4, "structure_is_by_analogy": true}, {"formula": "La3Al", "space_group": "P6_3/mmc", "share_of_atoms": 0.267, "formation_energy_eV_per_atom": -0.259, "structure_is_from": "the Materials Project"}], "energy_above_that_mixture_meV_per_atom": 61}, "structure": {"cell": {"a": 8.015, "c": 4.734}, "sites": [["La", "4g", 0.1734, 0.6734, 0], ["Y", "2b", 0, 0, 0.5], ["Al", "4h", 0.3821, 0.8821, 0.5]], "relaxed_in": "r²SCAN", "before_relaxation": {"source": "a calculated one from the Alexandria database", "space_group": "P4/mbm", "cell": {"a": 7.981, "c": 4.71}, "sites": [["La", "4g", 0.1731, 0.6731, 0], ["Y", "2b", 0, 0, 0.5], ["Al", "4h", 0.381, 0.881, 0.5]]}}, "notes_on_the_results": {"notes": ["DFT reaches this structure both by itself and after a learned potential has taken the relaxation's first steps. No distortion of lower symmetry was looked for, except any that an order of spins or orbitals brings, so the crystal may be unstable against one.", "Another structure of this formula, one from Alexandria in space group Immm, lies 18 meV per atom below the crystal. That structure has a formation energy of −0.346 eV per atom and 28.5 Å³ per atom, and is listed with 5 atoms in its primitive cell. On its own mesh of k-points, that structure's gap is zero in r²SCAN.", "No lower state came from starting with parallel spins."]}, "run_times": {"relaxation_and_ground_state": ["The learned potential PET-MAD, first guess at the structure, which DFT may not use (10 atoms): 11 s on 4 vCPUs (Intel Xeon).", "r²SCAN single point, 6 runs (10 atoms): from 9 s (108 k-points, light settings) to 35 s (32 k-points, spin-polarised) on 4 vCPUs (Intel Xeon), summing to 1.9 min.", "r²SCAN relaxation, 2 runs (10 atoms): 6 s (128 k-points, 3 steps) and 9 s (160 k-points, 6 steps) on 16 vCPUs (Intel Xeon).", "r²SCAN relaxation (10 atoms, 48 k-points, 3 steps): 11 s on 4 vCPUs (Intel Xeon).", "r²SCAN single point with band energies (10 atoms, 160 k-points, bands at 93 k-points): 8 s on 16 vCPUs (Intel Xeon).", "Together these used 15 vCPU-minutes."]}}